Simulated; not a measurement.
{"formula": "TiVCo2", "space_group": "P4/mmm", "property": "relaxed structure and formation energy", "method": {"name": "r²SCAN", "program": "dft", "known_error": "On magnetic metals in our tests, it missed measured formation enthalpies by 0.08 eV per atom and volumes by 2% on average. Its competing phases and elements may have used any of our builds. Put on one zero, their energies agreed within 0.13 meV per atom in nine of ten, but about one magnetic run in fifty ended in another state."}, "notes": ["A learned potential took the relaxation's first steps, and DFT finished it. No distortion of lower symmetry was looked for, except any that an order of spins or orbitals brings, so the crystal may be unstable against one.", "The hull is built from a list of measured and predicted phases of these elements, in the same method. Most of those were relaxed by a learned potential and then loosely by DFT, which in a few left the potential's cell as it was.", "In our tests the cohesive energies of 22 transition metals missed by 0.4 eV per atom on average, and a compound carries its elements' errors in proportion.", "The states at the Fermi level are averaged over about 0.1 eV.", "The formation energy is relative to ω-Ti (lower in r²SCAN than its usual form), bcc V and ferromagnetic fcc Co (lower in r²SCAN than its usual form).", "r²SCAN puts the magnetic metals Cr, Fe and Co too low in energy beside many of their compounds, so one that has been made can seem unstable, most of all where that element is among its competing phases. In our tests, the formation energies of CoSb, Co₂P, Zr₂Co, HfCo₂, FeGe, FeSi and Cr₃Si lay about 0.1 to 0.2 eV per atom above measured ones, but those of Pt's alloys with Cr or Fe (CrPt₃, FePt, FePt₃ and Fe₃Pt) lay about as far below.", "r²SCAN can give a metal moments that are too large, or that the real one lacks, and can choose the wrong order."], "caution": "Some of these results are doubtful; see the notes after them.", "values": {"formation_energy_eV_per_atom": -0.272, "energy_above_hull_meV_per_atom": 10, "cohesive_energy_eV_per_atom": 4.97, "band_gap_eV": 0.0, "states_at_fermi_level_per_eV_per_atom": 0.54, "unenhanced_sommerfeld_coefficient_mJ_per_K2_per_mol_of_atoms": 1.27, "density_g_per_cm3": 7.09, "volume_Å3_per_atom": 12.68, "magnetic_order": "ferromagnetic", "kind_of_order_is_decided_in_this_method": true, "net_moment_μB_per_formula_unit": 2.99, "dimensions_of_bonding": 3, "is_polar": false, "nearest_neighbours_Å": {"V–Co": 2.53, "Ti–Co": 2.56}, "neighbours": {"Ti": "8 Co at 2.56 Å, 2 V at 2.92 Å and 4 Ti at 2.95 Å", "V": "8 Co at 2.53 Å, 2 Ti at 2.92 Å and 4 V at 2.95 Å", "Co": "4 V at 2.53 Å, 4 Ti at 2.56 Å and 6 Co (1 at 2.86, 4 at 2.95 and 1 at 2.97 Å)"}, "lowest_mixture_of_other_formulas": [{"formula": "TiCo", "space_group": "Pm-3m", "share_of_atoms": 0.5, "formation_energy_eV_per_atom": -0.408, "structure_is_from": "the Materials Project"}, {"formula": "VCo", "space_group": "Pm-3m", "share_of_atoms": 0.5, "formation_energy_eV_per_atom": -0.155, "structure_is_from": "the Materials Project"}], "energy_above_that_mixture_meV_per_atom": 10}, "structure": {"cell": {"a": 2.948, "c": 5.836}, "sites": [["Ti", "1a", 0, 0, 0], ["V", "1b", 0, 0, 0.5], ["Co", "2h", 0.5, 0.5, 0.2546]], "relaxed_in": "r²SCAN", "before_relaxation": {"source": "a calculated one from the Alexandria database", "space_group": "P4/mmm", "cell": {"a": 2.758, "c": 6.568}, "sites": [["Ti", "1a", 0, 0, 0], ["V", "1b", 0, 0, 0.5], ["Co", "2h", 0.5, 0.5, 0.2739]]}}, "notes_on_the_results": {"notes": ["The crystal's relaxation moved far from the starting structure.", "Another structure of this formula, one built by analogy with a form of TiMnCo₂, in space group Fm-3m, lies 7 meV per atom above the crystal."]}, "run_times": {"relaxation_and_ground_state": ["The learned potential PET-OMat, first guess at the structure, which DFT may not use (4 atoms): 8 s on 4 vCPUs (Intel Xeon).", "r²SCAN single point, 24 runs: from 4 s (4 atoms, 576 k-points, light settings) to 33 s (8 atoms, 288 k-points, spin-polarised, light settings) on 4 vCPUs (AMD EPYC), summing to 4.8 min.", "r²SCAN relaxation, 2 runs (4 atoms, spin-polarised): 10 s (810 k-points, 2 steps) and 23 s (768 k-points, 8 steps) on 4 vCPUs (AMD EPYC).", "r²SCAN relaxation, 5 runs (spin-polarised): from 13 s (8 atoms, 392 k-points, 6 steps) to 28 s (8 atoms, 400 k-points, 9 steps) on 16 vCPUs, summing to 91 s.", "r²SCAN single point with band energies (4 atoms, 3,872 k-points, bands at 364 k-points, spin-polarised): 11 s on 16 vCPUs (AMD EPYC).", "Together these used 49 vCPU-minutes."]}}